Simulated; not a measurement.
{"formula": "Cu2Al2SeS3", "space_group": "C2", "property": "point defect", "of": {"defect": "Cu on Al's site"}, "method": {"name": "HSE06 supercell at one k-point, with the atoms held where r²SCAN left them after a search in PBEsol, and corrected for its size", "program": "VASP 6.6.1, with our DFT code for the band gap and the permittivities, and pydefect 0.10.1 for the correction", "known_error": "This sort of defect wasn't checked systematically, but donors' levels deeper than 0.1 eV were 0.3 eV from measured ones on average, and anion vacancies' 0.5 eV."}, "notes": ["Charges from +4 to −4 were calculated, in a supercell of 48 atoms whose images lie 10.0 Å apart. There, at one mean-value k-point, away from Γ, VASP relaxed 28 defect structures with PBEsol, and then, with r²SCAN, the best at each charge that the defect held. A relaxation stops, often at its first step in the second functional, once it is predicted to gain under 4 meV more in the first or 8 meV in the second, and that gain is counted. One that runs out of steps may have up to 50 meV left. The size correction (after Kumagai and Oba) uses a static permittivity of 8.1 to 8.4 by axis.", "Only the nearest neighbours are listed, so longer bonds may be left out.", "The remaining notes are on the crystal's structure and ground state.", "r²SCAN puts Cu's and Ag's filled d levels too high, so such a compound's gap is typically 0.6 to 1.1 eV too narrow, and can close."], "caution": "Some of these results are doubtful; see the notes after them.", "values": {"host_band_gap_eV": 2.85, "stable_charges": [0, -1, -2], "transition_levels": [{"charges": "0/-1", "above_valence_band_eV": 0.39, "below_conduction_band_eV": 2.46}, {"charges": "-1/-2", "above_valence_band_eV": 1.3, "below_conduction_band_eV": 1.55}]}, "structure": {"cell": {"a": 11.871, "b": 5.365, "c": 5.369, "beta": 116.57}, "sites": [["Cu", "4c", 0.1321, 0, 0.8676], ["Al", "4c", 0.1274, 0.5205, 0.3839], ["Se", "2a", 0, 0.2625, 0], ["S", "2b", 0, 0.7578, 0.5], ["S", "4c", 0.2501, 0.2652, 0.7413]], "relaxed_in": "r²SCAN", "starting_structure": "a calculated one from the Open Quantum Materials Database"}, "ground_state": {"method": "r²SCAN", "program": "our DFT code", "energy_above_hull_meV_per_atom": 5, "magnetic_order": "none"}, "notes_on_the_results": {"notes": ["VASP then ran HSE06 on five of the defect's structures and on the perfect cell, with the atoms held. Those are the states that were stable in r²SCAN or might become so, and the hybrid hasn't tested any other charge. The valence-band top is the perfect cell's highest level, moved by r²SCAN's step from its k-point to the true top, and the gap of 2.8 eV is HSE06's by our DFT code.", "A carrier is widely spread in the hybrid. In so small a cell its exchange with itself and the size correction then make its level too deep, so that isn't settled.", "A charge of +1 isn't counted, since its last carriers are probably the band's own, which only so small a cell holds near the defect.", "As the Fermi level rises through the gap, the defect's charge seems to go from +1 to 0, then −1, then −2. (+1/0) isn't settled, and came out 0.09 eV above the valence-band top and 2.76 eV below the conduction-band bottom. (0/−1) lies 0.39 eV above the valence-band top and 2.46 eV below the conduction-band bottom. (−1/−2) lies 1.30 eV above the valence-band top and 1.55 eV below the conduction-band bottom.", "Counting from the valence-band top, the study from r²SCAN's energies, in the same gap, has (0/−1) at 1.03 eV; (−1/−2) at 1.71 eV.", "At a charge of −2, it has 3 S at 2.28 Å and 1 Se at 2.43 Å, where Al had 3 S at 2.27 Å and 1 Se at 2.38 Å. At a charge of −1, with one unpaired electron and 49% of the atoms' spin on one Cu and one Se, it has 3 S at 2.28 Å and 1 Se at 2.42 Å, where Al had 3 S at 2.27 Å and 1 Se at 2.38 Å. At a charge of 0, it has 3 S at 2.26 to 2.30 Å and 1 Se at 2.42 Å, where Al had 3 S at 2.27 Å and 1 Se at 2.38 Å. At a charge of +1, with one unpaired electron and 63% of the atoms' spin on one Se, six Cu and one S, it has 3 S at 2.27 Å and 1 Se at 2.42 Å, where Al had 3 S at 2.27 Å and 1 Se at 2.38 Å.", "At a charge of +1 a carrier has a wide orbital, which in so small a cell gains up to 0.14 eV too much by exchange with itself, so it may be bound that much less.", "At a charge of −4 at least one starting structure didn't settle, or rearranged the whole cell, and is left out. Where Cu has a partly filled d or f shell, its levels are less sure, since its structures and spins are r²SCAN's, and a hybrid too can misplace such a shell.", "HSE06 often makes so wide a gap too narrow, by a few tenths of an eV or, in the widest, by over 2 eV, so levels may lie further from one edge or both than is given, and one just inside the true gap may be missed."]}, "run_times": {"this_property": ["Our DFT code, r²SCAN single point (8 atoms, 60 k-points): 7 s on 4 vCPUs (AMD EPYC).", "Our DFT code, HSE06 single point with band energies (8 atoms, 60 k-points, bands at 2 k-points): 55 s on 16 vCPUs (AMD EPYC).", "Our DFT code, r²SCAN single point with band energies (8 atoms, 128 k-points, bands at 4 k-points): 12 s on 4 vCPUs (AMD EPYC).", "Our DFT code, r²SCAN DFPT Γ-point phonons, permittivity and Born charges with their ground state (8 atoms, 96 k-points, further k-points of its own for the field's response): 36 s on 16 vCPUs (AMD EPYC).", "pydefect, finite-size charge corrections, 42 runs: 2 to 3 s each on 4 vCPUs, summing to 87 s.", "Its runs, timed or not, include those on the perfect crystal, and the semilocal search for the defect's structures."]}}